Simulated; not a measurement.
{"formula": "Zn2GaAl3", "space_group": "C2/m", "property": "relaxed structure and formation energy", "method": {"name": "r²SCAN", "program": "dft", "known_error": "On alloys and other crystals with few anions or none in our tests, it missed measured formation enthalpies by 0.05 eV per atom and volumes by 1.5% on average. Its competing phases and elements may have used any of our builds. Put on one zero, their energies agreed within 0.13 meV per atom in nine of ten, but about one magnetic run in fifty ended in another state."}, "notes": ["A learned potential took the relaxation's first steps, and DFT finished it. No distortion of lower symmetry was looked for, except any that an order of spins or orbitals brings, so the crystal may be unstable against one.", "The hull is built from a list of measured and predicted phases of these elements, in the same method. Most of those were relaxed by a learned potential and then loosely by DFT, which in a few left the potential's cell as it was.", "The states at the Fermi level are averaged over about 0.1 eV.", "A label such as Al1 counts that element's sites, in the structure's order.", "The formation energy is relative to hcp Zn, α-Ga and fcc Al."], "values": {"formation_energy_eV_per_atom": 0.061, "energy_above_hull_meV_per_atom": 61, "cohesive_energy_eV_per_atom": 2.7, "band_gap_eV": 0.0, "states_at_fermi_level_per_eV_per_atom": 0.34, "unenhanced_sommerfeld_coefficient_mJ_per_K2_per_mol_of_atoms": 0.8, "density_g_per_cm3": 4.96, "volume_Å3_per_atom": 15.71, "magnetic_order": "none", "dimensions_of_bonding": 3, "is_polar": false, "nearest_neighbours_Å": {"Zn–Al": 2.79, "Ga–Al": 2.8}, "neighbours": {"Zn": "7 Al at 2.79 to 2.83 Å, 3 Ga (1 at 2.80 and 2 at 2.84 Å) and 2 Zn at 2.81 Å [cuboctahedron]", "Ga": "6 Al at 2.80 Å and 6 Zn (2 at 2.80 and 4 at 2.84 Å) [cuboctahedron]", "Al1": "2 Ga at 2.80 Å, 4 Zn at 2.80 Å and 6 Al (2 at 2.82 and 4 at 2.83 Å) [cuboctahedron]", "Al2": "5 Zn at 2.79 to 2.83 Å, 2 Ga at 2.80 Å and 5 Al (3 at 2.82 and 2 at 2.83 Å) [cuboctahedron]"}, "shortest_distances_of_other_pairs_Å": {"Ga–Ga": 3.99}, "lowest_mixture_of_other_formulas": [{"formula": "Al", "share_of_atoms": 0.5}, {"formula": "Zn", "share_of_atoms": 0.333}, {"formula": "Ga", "share_of_atoms": 0.167}], "energy_above_that_mixture_meV_per_atom": 61}, "structure": {"cell": {"a": 8.936, "b": 3.987, "c": 5.596, "beta": 109.04}, "sites": [["Zn", "4i", 0.3319, 0, 0.1697], ["Ga", "2a", 0, 0, 0], ["Al", "2c", 0, 0, 0.5], ["Al", "4i", 0.3333, 0, 0.6689]], "relaxed_in": "r²SCAN", "before_relaxation": {"source": "a calculated one from the Alexandria database", "space_group": "C2/m", "cell": {"a": 9.008, "b": 4.094, "c": 5.626, "beta": 108.32}, "sites": [["Zn", "4i", 0.3337, 0, 0.1694], ["Ga", "2a", 0, 0, 0], ["Al", "2c", 0, 0, 0.5], ["Al", "4i", 0.3322, 0, 0.6663]]}}, "notes_on_the_results": {"notes": ["Another structure of this formula, one from Alexandria in space group P6_3/mmc, lies 10 meV per atom below the crystal. That structure has a formation energy of 0.051 eV per atom and 15.7 Å³ per atom, and is listed with 12 atoms in its primitive cell. On its own mesh of k-points, that structure's gap is zero in r²SCAN.", "No lower state came from starting with parallel spins."]}, "run_times": {"relaxation_and_ground_state": ["The learned potential PET-MAD, first guess at the structure, which DFT may not use (6 atoms): 10 s on 4 vCPUs (AMD EPYC).", "r²SCAN single point, 5 runs (6 atoms): from 11 s (108 k-points, spin-polarised) to 38 s (972 k-points) on 4 vCPUs (Intel Xeon), summing to 98 s.", "r²SCAN relaxation, 2 runs (6 atoms): 17 s (480 k-points, 9 steps) and 20 s (972 k-points, 8 steps) on 16 vCPUs (Intel Xeon).", "r²SCAN single point with band energies (6 atoms, 480 k-points, bands at 598 k-points): 9 s on 16 vCPUs (Intel Xeon).", "Together these used 19 vCPU-minutes."]}}